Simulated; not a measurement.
{"formula": "(B2H4Br2)(H2)", "space_group": "P-1", "property": "effective masses", "method": {"name": "r²SCAN+rVV10 without spin–orbit coupling or phonons, as the bare bands' conductivity masses, averaged over each edge's carriers at 300 K", "program": "The DFT code and BoltzTraP2 26.3.1"}, "notes": ["A carrier's mass is the harmonic mean over directions.", "The distance to the next band is the least at one k-point, among the states within 0.1 eV of the edge.", "Coordinates of k are in the reciprocal axes of the conventional cell.", "The remaining notes are on the crystal's structure and ground state.", "In a crystal of molecules, the gap in r²SCAN+rVV10 was typically 35 to 45% narrower than by G₀W₀ in our tests."], "caution": "Some of these results are doubtful; see the notes after them.", "values": {"electron_mass_mₑ": 1.8, "electron_masses_by_direction_mₑ": {"at 19° from a": 0.73, "at 21° from b": 3.6, "at 5° from the normal to the ab plane": 27}, "electron_density_of_states_mass_mₑ": 3.5, "effective_density_of_conduction_states_at_300_K_per_cm3": 1.6e+20, "conduction_bottom_at": "zone-boundary point k = (0, 0.5, 0)", "distance_to_the_next_conduction_band_eV": 1.62, "hole_mass_mₑ": 3.2, "hole_masses_by_direction_mₑ": {"at 20° from a": 2.2, "at 9° from [011]": 3.9, "at 23° from [11−1]": 4.3}, "hole_density_of_states_mass_mₑ": 5.1, "effective_density_of_valence_states_at_300_K_per_cm3": 2.9e+20, "valence_top_at": "near k = (0.12, 0.35, −0.3)", "distance_to_the_next_valence_band_eV": 0.15}, "structure": {"cell": {"a": 4.337, "b": 4.865, "c": 7.564, "alpha": 75.08, "beta": 77.21, "gamma": 88.5}, "sites": [["B", "2i", 0.1434, 0.3704, 0.0042], ["H", "2i", 0.1379, 0.6263, 0.0359], ["H", "2i", 0.3417, 0.3677, 0.8693], ["H", "2i", 0.4745, 0.4337, 0.4904], ["Br", "2i", 0.141, 0.0858, 0.2378]], "relaxed_in": "r²SCAN+rVV10", "starting_structure": "a calculated one from the Open Quantum Materials Database"}, "ground_state": {"method": "r²SCAN+rVV10", "program": "dft", "energy_above_hull_meV_per_atom": 0, "magnetic_order": "none"}, "notes_on_the_results": {"on_the_method": {"known_error": "We have no test on crystals of molecules or on bands as narrow as its holes', whose masses depend strongly on the functional, and whose real carriers often hop as small polarons."}}, "run_times": {"this_property": ["r²SCAN+rVV10 single point with band energies, 5 runs (10 atoms, 72 k-points): from 4 s (bands at 320 k-points) to 12 s (bands at 201 k-points) on 16 vCPUs (Intel Xeon), summing to 35 s.", "r²SCAN+rVV10 single point with band energies (10 atoms, 72 k-points, bands at 1 k-point): 7 s on 4 vCPUs (Intel Xeon).", "BoltzTraP2, band interpolation and Boltzmann transport (10 atoms, 4 bands, 719 irreducible k-points): 10 s on 4 vCPUs (AMD EPYC).", "Together these used 10 vCPU-minutes."]}}